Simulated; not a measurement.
{"material": "amorphous SiO₂/largely crystalline HfO₂ with an oxide layer of 50% Dy and 50% Li", "family": "dipole layers between amorphous silica and largely crystalline hafnia", "design": {"dopant": "Li", "codopant": "Dy", "share": 50}, "added_cations_1e14_per_cm2": {"Dy": 3.63, "Li": 3.63}, "method": "Learned potentials made this structure. NEP89 quenched the two films, and PET-MAD relaxed them, and then, with every mass set to 25 u, melted the middle of the stack at 5000 K, held it at 3200 K for 4.5 ps, cooled it to 1400 K in 9 ps and then to 100 K, and relaxed it. r²SCAN in our DFT code at 500 eV (PAW, Γ point, dipole correction) then relaxed it for up to 12 steps, towards 0.12 eV/Å. Atoms tagged 0 stayed where the potentials put them, and those tagged 2 moved as one body. The undoped stacks' and crystalline oxides' values were calculated beforehand in our DFT code, with the same PAW files. A threshold shift is the vacuum step of a blank, which is the same stack with a layer of HfO₂, less this stack's. The learned potential is poor for open 4f shells, so it melted Y in place of Dy, and only the DFT relaxation tells the two apart. There Dy is trivalent, with its 4f electrons held in the core, so their levels are left out of the gap.", "check_against_measurements": "This method missed its check: for six elements, differences between mean shifts were 0.32 V off, where 0.25 was allowed and predicting no change gives 0.44. That supports a large change's direction, and not its size. The other quantities are unchecked. Measured with Dy alone, in other stacks: about −0.25 V from a 1 nm cap, of which an unknown share reached the interface (Van Elshocht et al., Journal of Vacuum Science and Technology B 27, 209, 2009). No measured shift was compared for Li.", "limits": "There is no silicon channel, gate metal or fixed charge, and the layer was put at the interface by hand. The potentials have no explicit long-range electrostatics. PET-MAD's energies favour large dipoles more than r²SCAN's do, so it probably exaggerates differences between layers. The slab's free faces can set its gap. The melt's height is fixed by an assumed volume for each oxide, which the added thickness mostly repeats.", "note": "This is one small glass. Its step scatters from glass to glass by 0.6 to 1.2 V, depending on the layer, so only the mean of many is a prediction. A state's shares are as our DFT code divides it among the atoms, and another division would give other shares.", "caution": "Some of these results are doubtful; see the notes after them.", "zero_of_the_shifts": "The blank only adds HfO₂ to HfO₂, which should shift nothing, yet its vacuum step lies 0.26 ± 0.05 V from that of the stack with no layer, for an unknown cause. So the zero of these shifts is unsure by about that much, and those from the blank were mostly more negative than the measured ones.", "threshold_shift_of_all_cells_V": {"mean": -0.614, "standard_error": 0.071, "cells": 128, "mean_from_the_stack_with_no_layer": -0.349}, "r2SCAN": {"vacuum_step_hafnia_less_silica_eV": -1.112, "slab_gap_eV": 4.192, "highest_filled_state_shares": {"O": 0.95, "Si": 0.0, "Hf": 0.05, "Dy": 0.0, "Li": 0.0}, "lowest_empty_state_shares": {"O": 0.41, "Si": 0.0, "Hf": 0.58, "Dy": 0.0, "Li": 0.0}, "threshold_shift_V": -0.679, "largest_force_left_eV_per_angstrom": 0.103, "dopants": {"Dy": {"effective_coordination_number": 5.47, "oxygen_bond_angstrom": 2.264, "share_of_its_oxygens_on_Si": 0.44, "share_of_its_oxygens_on_Hf": 0.61}, "Li": {"effective_coordination_number": 2.83, "oxygen_bond_angstrom": 1.924, "share_of_its_oxygens_on_Si": 1.0, "share_of_its_oxygens_on_Hf": 0.22}}, "Si_O_Si_bridges": 41, "oxygens_on_one_Si": 14, "O_O_bonds": 0}, "structure_from_the_learned_potentials": {"cell_angstrom": [10.5, 10.5, 28.0], "elements": "O O Si O Si O Si O O O O Si O Si O O Si O O O O O O Si O O O O Si O O O Si Si Si O O Si O O Si O Si O O Si Si O O Si O Si Si O Si Si O O O O O O O O O O O Si O O Si Si Hf O O Hf O Hf Hf O O O O O O Hf O Hf O O O O O Hf Hf O Hf Hf O O Hf Hf O O Hf Hf Hf O O Hf O Hf O O O O O O Hf Hf O O O Hf O Hf O O O O O O O O O O O O Hf O O O Hf Hf O Dy Li Dy O O Dy Li O O O Dy O Li Li O", "tags": "1110001100010010101011111100111101111010010011000101000010111001101101012222221122122222112122221221112112112121112222121212112111211111211211211111111111111111", "positions_angstrom": [[4.966, 9.123, 12.226], [2.545, 5.138, 9.74], [0.23, 6.6, 12.951], [10.055, 2.446, 8.823], [4.059, 4.326, 5.873], [10.076, 6.903, 7.665], [2.192, 6.455, 10.629], [6.881, 9.573, 14.034], [9.13, 8.247, 5.786], [6.52, 6.773, 7.628], [8.006, 0.011, 5.718], [4.67, 0.012, 11.451], [5.602, 4.932, 5.807], [1.937, 6.441, 5.565], [1.346, 7.44, 9.605], [5.473, 0.71, 6.456], [6.7, 2.153, 11.494], [7.048, 4.171, 7.86], [8.067, 2.134, 12.287], [9.766, 10.467, 7.571], [9.461, 0.634, 10.158], [5.553, 8.007, 9.648], [3.939, 0.073, 9.973], [3.069, 1.353, 9.34], [5.138, 4.957, 9.504], [9.438, 6.636, 11.885], [3.003, 5.303, 5.027], [2.064, 6.485, 7.19], [6.199, 8.43, 13.099], [6.132, 0.656, 11.229], [3.723, 2.822, 9.594], [5.519, 2.784, 12.436], [3.913, 1.186, 6.3], [8.123, 6.939, 10.972], [6.696, 4.421, 9.457], [2.899, 9.63, 14.605], [1.356, 6.028, 11.931], [9.46, 9.825, 6.081], [6.822, 2.976, 10.124], [7.665, 1.368, 7.913], [1.809, 9.397, 5.823], [8.186, 7.769, 9.578], [6.841, 5.403, 6.805], [6.835, 9.361, 7.832], [7.2, 7.749, 12.015], [0.124, 1.867, 10.274], [6.793, 7.977, 8.687], [0.389, 10.054, 5.297], [3.007, 0.001, 5.59], [3.031, 0.584, 13.928], [3.948, 2.685, 5.581], [3.703, 4.331, 8.98], [1.074, 7.456, 8.026], [0.328, 6.162, 5.26], [9.141, 1.09, 8.587], [9.542, 6.713, 6.138], [9.772, 2.281, 14.842], [3.537, 4.511, 7.354], [3.521, 0.674, 12.381], [7.476, 5.478, 10.47], [10.488, 5.38, 14.004], [3.166, 1.264, 7.745], [1.465, 8.93, 7.385], [0.138, 2.842, 11.513], [3.449, 7.258, 11.144], [2.218, 7.992, 5.061], [1.581, 3.148, 15.815], [5.47, 2.556, 14.032], [8.254, 5.712, 6.025], [1.608, 1.24, 9.973], [6.946, 0.243, 6.962], [0.76, 1.792, 15.388], [9.783, 8.8, 22.535], [2.78, 2.303, 20.967], [8.029, 4.707, 22.962], [8.032, 0.893, 21.447], [9.778, 2.305, 20.964], [4.531, 0.893, 21.45], [6.224, 5.144, 18.66], [8.156, 1.144, 19.335], [2.78, 7.55, 20.95], [1.032, 9.945, 22.967], [9.832, 5.107, 17.575], [8.035, 9.949, 22.968], [9.782, 5.023, 21.148], [6.282, 8.802, 22.54], [6.28, 10.277, 21.158], [1.033, 6.138, 21.43], [7.082, 6.833, 17.624], [8.216, 5.637, 19.42], [4.528, 9.948, 22.973], [0.9, 0.576, 19.308], [9.787, 7.551, 20.948], [2.782, 3.556, 22.548], [6.281, 3.559, 22.543], [8.029, 2.263, 22.919], [2.773, 7.099, 18.29], [9.78, 3.557, 22.546], [9.783, 10.277, 21.152], [2.442, 7.02, 16.222], [1.331, 8.638, 15.695], [8.056, 2.685, 16.197], [4.533, 2.261, 22.924], [1.85, 9.032, 17.651], [5.911, 8.409, 18.28], [1.032, 0.892, 21.446], [9.66, 0.362, 18.077], [0.875, 3.786, 19.496], [1.031, 7.502, 22.906], [9.477, 3.802, 19.039], [1.032, 4.701, 22.964], [2.738, 0.025, 18.709], [4.868, 3.507, 18.952], [6.404, 10.283, 18.068], [6.282, 5.024, 21.142], [8.034, 7.508, 22.901], [6.277, 2.304, 20.963], [2.783, 5.021, 21.15], [2.738, 3.458, 19.169], [8.032, 6.142, 21.428], [3.998, 8.776, 18.708], [4.533, 4.705, 22.964], [9.093, 9.005, 18.408], [2.781, 8.799, 22.538], [2.83, 1.906, 17.883], [6.413, 10.49, 15.954], [1.027, 2.258, 22.92], [4.627, 6.351, 19.233], [2.684, 4.913, 17.74], [5.881, 1.924, 16.812], [6.283, 7.554, 20.949], [10.335, 7.441, 16.497], [5.337, 5.063, 16.9], [0.58, 0.398, 16.281], [9.668, 2.43, 17.53], [7.44, 3.473, 18.147], [4.535, 7.508, 22.901], [5.492, 7.194, 13.844], [6.222, 1.744, 18.825], [2.781, 10.276, 21.154], [7.931, 4.317, 15.077], [4.503, 0.834, 19.441], [4.532, 6.14, 21.429], [9.587, 7.091, 18.366], [4.254, 1.512, 14.642], [6.439, 5.969, 15.405], [5.112, 6.614, 10.696], [0.884, 5.289, 16.129], [5.094, 3.972, 14.658], [8.266, 0.513, 16.394], [9.458, 3.58, 13.121], [3.852, 8.54, 9.728], [0.988, 6.72, 19.143], [6.804, 1.755, 14.567], [0.696, 7.899, 13.79], [4.009, 3.36, 16.473], [5.664, 8.644, 16.344], [3.628, 7.823, 13.002], [7.995, 0.609, 13.459], [1.602, 1.316, 14.047]]}, "structure_after_r2SCAN": {"cell_angstrom": [10.5, 10.5, 28.0], "elements": "O O Si O Si O Si O O O O Si O Si O O Si O O O O O O Si O O O O Si O O O Si Si Si O O Si O O Si O Si O O Si Si O O Si O Si Si O Si Si O O O O O O O O O O O Si O O Si Si Hf O O Hf O Hf Hf O O O O O O Hf O Hf O O O O O Hf Hf O Hf Hf O O Hf Hf O O Hf Hf Hf O O Hf O Hf O O O O O O Hf Hf O O O Hf O Hf O O O O O O O O O O O O Hf O O O Hf Hf O Dy Li Dy O O Dy Li O O O Dy O Li Li O", "tags": "1110001100010010101011111100111101111010010011000101000010111001101101012222221122122222112122221221112112112121112222121212112111211111211211211111111111111111", "positions_angstrom": [[4.791, 9.034, 12.156], [2.407, 5.069, 9.705], [0.082, 6.554, 12.915], [10.055, 2.446, 8.823], [4.059, 4.326, 5.873], [10.076, 6.903, 7.665], [2.119, 6.397, 10.604], [6.669, 9.516, 13.944], [9.13, 8.247, 5.786], [6.52, 6.773, 7.628], [8.006, 0.011, 5.718], [4.466, -0.051, 11.462], [5.602, 4.932, 5.807], [1.937, 6.441, 5.565], [1.324, 7.44, 9.604], [5.473, 0.71, 6.456], [6.431, 2.176, 11.458], [7.048, 4.171, 7.86], [7.802, 2.215, 12.237], [9.766, 10.467, 7.571], [9.421, 0.634, 10.157], [5.546, 8.001, 9.639], [3.825, 0.04, 9.953], [3.002, 1.346, 9.332], [5.047, 4.965, 9.466], [9.302, 6.486, 11.855], [3.003, 5.303, 5.027], [2.064, 6.485, 7.19], [6.033, 8.356, 13.014], [5.918, 0.643, 11.32], [3.659, 2.81, 9.598], [5.203, 2.828, 12.325], [3.913, 1.186, 6.3], [8.019, 6.868, 10.948], [6.583, 4.381, 9.423], [2.596, 9.667, 14.7], [1.272, 6.065, 11.926], [9.46, 9.825, 6.081], [6.588, 2.912, 10.041], [7.665, 1.368, 7.913], [1.809, 9.397, 5.823], [8.167, 7.716, 9.576], [6.841, 5.403, 6.805], [6.835, 9.361, 7.832], [7.092, 7.688, 11.98], [0.066, 1.876, 10.297], [6.793, 7.977, 8.687], [0.389, 10.054, 5.297], [3.007, 0.001, 5.59], [2.684, 0.556, 13.89], [3.948, 2.685, 5.581], [3.62, 4.312, 8.975], [1.074, 7.456, 8.026], [0.328, 6.162, 5.26], [9.141, 1.09, 8.587], [9.542, 6.713, 6.138], [9.398, 2.196, 14.746], [3.537, 4.511, 7.354], [3.248, 0.512, 12.364], [7.357, 5.414, 10.455], [10.354, 5.33, 13.956], [3.166, 1.264, 7.745], [1.465, 8.93, 7.385], [-0.004, 2.848, 11.533], [3.435, 7.121, 11.072], [2.218, 7.992, 5.061], [1.194, 3.075, 15.72], [5.109, 2.57, 13.92], [8.254, 5.712, 6.025], [1.552, 1.261, 9.991], [6.946, 0.243, 6.962], [0.389, 1.717, 15.287], [9.32, 8.71, 22.4], [2.316, 2.212, 20.832], [7.565, 4.616, 22.827], [7.569, 0.802, 21.312], [9.314, 2.215, 20.829], [4.067, 0.802, 21.315], [5.776, 5.06, 18.538], [7.694, 1.049, 19.2], [2.317, 7.46, 20.815], [0.568, 9.854, 22.832], [9.362, 5.026, 17.444], [7.571, 9.859, 22.833], [9.318, 4.933, 21.013], [5.819, 8.711, 22.404], [5.817, 10.187, 21.023], [0.57, 6.048, 21.295], [6.747, 6.74, 17.501], [7.751, 5.528, 19.312], [4.065, 9.858, 22.838], [0.468, 0.52, 19.19], [9.323, 7.461, 20.813], [2.319, 3.466, 22.413], [5.818, 3.469, 22.408], [7.566, 2.173, 22.784], [2.339, 7.017, 18.236], [9.316, 3.467, 22.411], [9.32, 10.187, 21.017], [2.044, 6.973, 16.169], [0.952, 8.596, 15.646], [7.673, 2.63, 16.074], [4.069, 2.171, 22.789], [1.356, 8.929, 17.639], [5.529, 8.34, 18.082], [0.568, 0.801, 21.311], [9.228, 0.286, 17.978], [0.429, 3.707, 19.372], [0.568, 7.412, 22.771], [9.026, 3.744, 18.93], [0.568, 4.61, 22.829], [2.302, -0.05, 18.574], [4.424, 3.417, 18.77], [5.942, 10.227, 17.894], [5.818, 4.934, 21.007], [7.571, 7.418, 22.766], [5.813, 2.213, 20.828], [2.32, 4.931, 21.015], [2.28, 3.348, 19.03], [7.569, 6.051, 21.293], [3.607, 8.697, 18.49], [4.07, 4.615, 22.829], [8.559, 8.937, 18.26], [2.318, 8.709, 22.403], [2.397, 1.812, 17.733], [6.056, 10.429, 15.805], [0.564, 2.168, 22.786], [4.176, 6.252, 19.137], [2.264, 4.835, 17.642], [5.466, 1.864, 16.66], [5.82, 7.464, 20.814], [9.925, 7.382, 16.383], [4.885, 5.095, 16.792], [0.197, 0.329, 16.192], [9.235, 2.343, 17.447], [6.996, 3.399, 18.005], [4.072, 7.417, 22.766], [5.302, 7.103, 13.704], [5.772, 1.664, 18.676], [2.318, 10.185, 21.019], [7.639, 4.269, 14.959], [4.056, 0.754, 19.31], [4.069, 6.05, 21.294], [9.097, 7.027, 18.199], [3.83, 1.618, 14.516], [6.134, 5.898, 15.324], [5.108, 6.566, 10.664], [0.522, 5.226, 16.11], [4.812, 3.983, 14.586], [7.881, 0.464, 16.272], [9.23, 3.592, 13.08], [3.827, 8.465, 9.701], [0.515, 6.611, 19.002], [6.409, 1.695, 14.424], [0.421, 7.896, 13.728], [3.627, 3.326, 16.366], [5.369, 8.538, 16.151], [3.542, 7.62, 12.922], [7.703, 0.622, 13.351], [1.22, 1.232, 13.938]]}, "notes_on_the_results": {"known_limit": "Where our DFT code holds a lanthanide's 4f shell in the core, it uses pslibrary's PAW files with an added f projector. That projector was set by agreement with VASP, so a repeat in VASP isn't wholly independent. "}, "run_times": ["melt and quench of 2 cells with the learned potential PET-MAD, 64 runs (160 atoms): 2,082 to 7,195 s each on 4 vCPUs (AMD EPYC, Intel Xeon).", "r²SCAN relaxation in our DFT code, 128 runs (160 atoms): 103 to 866 s each on 16 vCPUs (AMD EPYC, Intel Xeon).", "HSE06 single point in our DFT code, 4 runs (160 atoms): 633 to 886 s each on 16 vCPUs (AMD EPYC, Intel Xeon)."]}